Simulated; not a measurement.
{"formula": "BaZnF4", "space_group": "Cmc2_1", "property": "point defect", "of": {"defect": "interstitial H"}, "method": {"name": "r²SCAN supercell at one k-point, searched from several starting structures in PBEsol, relaxed in VASP, given its energies by single points in our DFT code, corrected for its size, and set against HSE06's band edges", "program": "VASP 6.6.1 for the supercells' structures, with our DFT code for their energies, our DFT code for the band edges and the permittivity, and pydefect 0.10.1 for the correction", "known_error": "Hydrogen's levels were 0.07 eV from measured ones on average in eight semiconductors, though in wide gaps it came out deep where a shallow state is also seen; formation energies were 0.5 eV off for Schottky and Frenkel pairs, nearly all in halides, and a like calculation of neutral oxygen vacancies was 0.8 eV off. All those tests but the oxygen vacancies' had VASP's energies for the supercells, and not our DFT code's. The cells weren't relaxed again in our DFT code, which would usually change the energies only slightly."}, "notes": ["Charges from +1 to −1 were calculated, in a supercell of 48 atoms whose images lie 9.5 Å apart. There, at one mean-value k-point, away from Γ, VASP relaxed twelve defect structures with PBEsol, and then, with r²SCAN, the best at each charge that the defect held. A relaxation stops, often at its first step in the second functional, once it is predicted to gain under 4 meV more in the first or 8 meV in the second, and that gain is counted. One that runs out of steps may have up to 50 meV left. The size correction (after Kumagai and Oba) uses a static permittivity of 9.7 to 16.3 by axis.", "Only its likeliest places were calculated, so a lower one may have been missed. Only the nearest neighbours are listed, so longer bonds may be left out. HSE06 often makes so wide a gap too narrow, by a few tenths of an eV or, in the widest, by over 2 eV, so levels may lie further from one edge or both than is given, and one just inside the true gap may be missed. The edges' error also passes into the formation energies of charged states, and of those with a shallow or localised carrier.", "The remaining notes are on the crystal's structure and ground state.", "The gap of a halide in r²SCAN is typically 25 to 35% too narrow, by our tests."], "caution": "Some of these results are doubtful; see the notes after them.", "structure": {"cell": {"a": 4.212, "b": 14.497, "c": 5.823}, "sites": [["Ba", "4a", 0, 0.1463, 0], ["Zn", "4a", 0, 0.4122, 0.0375], ["F", "4a", 0, 0.0777, 0.5483], ["F", "4a", 0, 0.3012, 0.2394], ["F", "4a", 0, 0.3312, 0.767], ["F", "4a", 0, 0.4718, 0.3615]], "relaxed_in": "r²SCAN", "starting_structure": "a measured one from the Crystallography Open Database"}, "values": {"host_band_gap_eV": 7.14, "stable_charges": [1, -1], "transition_levels": [{"charges": "+1/-1", "above_valence_band_eV": 4.88, "below_conduction_band_eV": 2.25}], "formation_energy_with_fermi_level_at_valence_band_top_eV": {"+1": -2.89, "-1": 6.88}, "formation_energy_with_fermi_level_in_mid_gap_eV": 0.68, "growth_for_these_energies": {"favours_the_defect": "most", "chemical_potentials_from_elements_at_0_K_eV": {"H": -0.71}, "in_equilibrium_with": ["H₂ gas at 1000 K and 1 bar"]}}, "ground_state": {"method": "r²SCAN", "program": "our DFT code", "energy_above_hull_meV_per_atom": 2, "magnetic_order": "none"}, "notes_on_the_results": {"notes": ["Aligned by the mean electrostatic potential, HSE06's valence-band top lies 1.31 eV below r²SCAN's, and its conduction-band bottom 0.45 eV above r²SCAN's, whose gap is 5.37 eV with the supercell's settings. Unless it is said below, a deep level stays put while those edges move, so its depth changes by that edge's shift.", "The formation energies and levels are from single points in our DFT code with r²SCAN, at the same k-point, on the structures that VASP relaxed: the perfect cell's and the defect's at charges of +1, 0 and −1, and also as the trapped electron distorts it. The elements' energies are our DFT code's too, as the chemical potentials are. The structures, the spins and the orbitals that decide which states count are VASP's. So are r²SCAN's own gap and band edges above.", "The level (+1/−1) takes more than one electron at once (negative U), and there the charge 0 lies 0.96 eV higher with its electron self-trapped (and its self-interaction taken out).", "At a charge of +1, it has 2 F at 1.08 to 1.19 Å. At a charge of −1, it has 1 Zn at 1.59 Å, and 2 F atoms have moved 1.0 to 1.1 Å away from it.", "At a charge of −1 at least one starting structure didn't settle, or rearranged the whole cell, and is left out.", "These further numbers aren't settled. The distortion that traps the electron costs 2.60 eV, so that its light would peak at 3.25 eV.", "With the Fermi level at the valence-band top, the formation energy is 2.96 eV at a charge of 0. By these runs that charge is never stable.", "H₂ is taken as no richer than at 1000 K and 1 bar, and all else is at 0 K. Steam and hydrogen's other gaseous compounds are counted only as solids at 0 K, so in a crystal that hydrogen reduces easily the true formation energy is higher. With the Fermi level less than 2.89 eV above the valence-band top, or less than 0.26 eV below the conduction-band bottom, its energy is below zero, so it would form until it had pushed the Fermi level back."]}, "run_times": {"this_property": ["Our DFT code, r²SCAN single point (12 atoms, 48 k-points): 11 s on 4 vCPUs (AMD EPYC).", "Our DFT code, HSE06 single point with band energies (12 atoms, 36 k-points, bands at 3 k-points): 51 s on 16 vCPUs (AMD EPYC).", "Our DFT code, r²SCAN single point with band energies (12 atoms, 135 k-points, bands at 4 k-points): 13 s on 4 vCPUs (AMD EPYC).", "Our DFT code, r²SCAN DFPT Γ-point phonons, permittivity and Born charges with their ground state (12 atoms, 48 k-points, further k-points of its own for the field's response): 24 s on 16 vCPUs (AMD EPYC).", "pydefect, finite-size charge corrections, 17 runs: 2 to 4 s each on 4 vCPUs (AMD EPYC), summing to 37 s.", "Our DFT code, r²SCAN single point, 5 runs (1 k-point): from 33 s (49 atoms, charged cell) to 62 s (49 atoms, spin-polarised) on 4 vCPUs (Intel Xeon), summing to 3.3 min.", "Our DFT code, r²SCAN single point with band energies (12 atoms, 135 k-points, bands at 14 k-points): 40 s on 4 vCPUs (Intel Xeon).", "Its runs, timed or not, include those on the perfect crystal, and any on an element, but not those behind its hull of competing phases."]}}